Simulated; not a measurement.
{"formula": "LuAuPb", "space_group": "F-43m", "property": "band gap", "method": {"name": "HSE06, without phonons or spin–orbit coupling, but for the values that name the coupling", "program": "dft", "known_error": "In our tests HSE06 closed several narrow gaps, of up to 0.3 eV, and an optical one of 0.75 eV. A zero can also be false where the real crystal has a lower symmetry."}, "caution": "The crystal's structure or ground state is in some doubt; see the notes after the results.", "structure": {"cell": {"a": 6.709}, "sites": [["Lu", "4a", 0, 0, 0], ["Au", "4c", 0.25, 0.25, 0.25], ["Pb", "4b", 0.5, 0.5, 0.5]], "relaxed_in": "r²SCAN", "starting_structure": "a calculated one, made by putting other elements into a structure from the Materials Project or the Crystallography Open Database and relaxing it with the learned potential PET-OMat"}, "values": {"band_gap_eV": 0.0, "band_gap_with_spin_orbit_eV": 0.0}, "ground_state": {"method": "r²SCAN", "program": "dft", "energy_above_hull_meV_per_atom": 0, "band_gap_eV": 0.0, "band_gap_with_spin_orbit_eV": 0.0, "magnetic_order": "none"}, "notes_on_the_results": {"notes": ["The bands touch, cross or nearly do, so any gap is under 0.05 eV.", "The band edges aren't followed once the gap has closed, so how far the bands overlap or have crossed is unknown.", "When HSE06 is made self-consistent with spin–orbit coupling, any gap is still under 0.05 eV.", "The remaining notes are on the crystal's structure and ground state.", "The ground state's bands, in r²SCAN, touch or overlap only slightly, and that functional can close a real gap.", "Spin–orbit coupling takes the ground state's density of states at the Fermi level from 0.05 to 0.09 per eV per atom."]}, "run_times": {"this_property": ["HSE06 single point with band energies (3 atoms, 6×6×6 k-mesh, bands at 2 k-points): 22 s on 16 vCPUs (Intel Xeon).", "HSE06+SOC single point with band energies (3 atoms, 6×6×6 k-mesh, bands at 1 k-point): 65 s on 16 vCPUs (Intel Xeon).", "Together these used 23 vCPU-minutes."]}}